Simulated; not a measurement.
{"formula": "GaTe", "space_group": "C2/m", "property": "a first look at the phonon spectrum and its stability", "method": {"name": "harmonic phonons in a learned potential, starting from the crystal as relaxed in r²SCAN+rVV10", "program": "the learned potential PET-MAD", "settings": {"potential": "PET-MAD"}, "run_in": "PET-MAD", "by_quantity": ["standard entropy: PET-MAD, harmonic, on a structure that the potential relaxed and DFT didn't, at 298 K", "heat capacity: PET-MAD, harmonic, at constant volume, on a structure that the potential relaxed and DFT didn't, at 298 K", "highest phonon at Γ without LO–TO splitting: PET-MAD, harmonic, on a structure that the potential relaxed and DFT didn't"], "in_general": "The potential, and not DFT, relaxes the crystal. Force constants come from moving each atom in a supercell. A potential has no electric fields or spins, so the LO–TO splitting is missing. In PET-MAD, 14 of 217 non-magnetic crystals known at room temperature have imaginary modes, and nine in ten of the stable ones' entropies lie within 8% of measured ones (CRC Handbook; Robie and Hemingway, 1995). The potential gives the forces, and no DFT is run. Our own scripts relax the crystal, and find the force constants and frequencies at the calculated wavevectors. phonopy interpolates, and the scripts sum over its modes.", "caveats": ["The potential has no electric fields, so a polar insulator's LO–TO splitting is missing, and the top of its spectrum may be too low. PET-MAD learned no dispersion forces, so the low modes that move whole layers, chains or molecules are unsure."]}, "notes": ["Harmonic phonons in the learned potential PET-MAD, which learned r²SCAN, from moving each atom in a supercell at least 8 Å across. The potential itself relaxed the crystal, to 31.65 Å³ per atom, and every value here is for that structure, which DFT didn't relax. The potential has no electric fields, so a polar insulator's LO–TO splitting is missing, and the top of its spectrum may be too low. PET-MAD learned no dispersion forces, so the low modes that move whole layers, chains or molecules are unsure.", "Dispersion: every mode's frequency in cm⁻¹ along three lines from Γ, in the reciprocal axes of the conventional cell, up to the wave that doubles the primitive cell. A point with * is interpolated. On a superlattice under 10 Å across, a low mode with * can be off by half or more, as one was in HfVGe."], "structure": {"cell": {"a": 17.595, "b": 4.084, "c": 10.542, "beta": 105.27}, "sites": [["Ga", "4i", 0.0629, 0, 0.0825], ["Ga", "4i", 0.2604, 0, 0.6987], ["Ga", "4i", 0.3623, 0, 0.5829], ["Te", "4i", 0.0409, 0, 0.3254], ["Te", "4i", 0.3395, 0, 0.3248], ["Te", "4i", 0.345, 0, 0.9481]], "relaxed_in": "r²SCAN+rVV10", "starting_structure": "a measured one from the Crystallography Open Database"}, "values": {"has_no_imaginary_phonon_by_a_learned_potential": true, "lowest_optical_phonon_at_Γ_(negative_if_imaginary)_by_a_learned_potential_in_cm⁻¹": 43, "highest_phonon_at_Γ_without_the_LO_shift_by_a_learned_potential_in_cm⁻¹": 290, "lowest_phonon_among_the_waves_that_double_the_cell_(negative_if_imaginary)_by_a_learned_potential_in_cm⁻¹": 11, "most_imaginary_phonon_(negative_or_0_if_there_is_none)_by_a_learned_potential_in_cm⁻¹": 0, "top_of_the_phonon_spectrum_by_a_learned_potential_in_cm⁻¹": 290, "mean_phonon_frequency_by_a_learned_potential_in_cm⁻¹": 135, "ratio_of_the_lowest_phonon_gap's_upper_edge_to_its_lower_(1_if_there_is_no_gap)_by_a_learned_potential": 1.09, "zero-point_energy_by_a_learned_potential_in_meV_per_atom": 25.1, "vibrational_entropy_at_298_K_by_a_learned_potential_in_J/(K·mol_of_atoms)": 40.5, "harmonic_heat_capacity_at_298_K_by_a_learned_potential_in_J/(K·mol_of_atoms)": 23.9}, "notes_on_the_results": {"notes": ["Stability: no mode is imaginary at the wavevectors that were calculated, and the interpolation finds none between them, though it can miss a weak instability to a uniform strain.", "At Γ the optical modes are at 43, 43, 43, 51, 56, 58, 66, 68, 73, 78, 91, 93, 108, 114, 117, 138, 151, 160, 163, 169, 170, 171, 175, 177, 178, 198, 207, 211, 216, 218, 271, 283 and 290 cm⁻¹. No mode elsewhere is higher.", "On the zone's boundary, where a wave doubles the cell, the lowest mode at each point is 11 cm⁻¹ at q = (1, 0, 1/2), 13 cm⁻¹ at q = (0, 0, 1/2), 18 cm⁻¹ at q = (1, 0, 0), 50 cm⁻¹ at q = (1/2, 1/2, 0) and 52 cm⁻¹ at q = (1/2, 1/2, 1/2). The softest has 63% of its kinetic energy on Te and 37% on Ga, and moves the atoms mostly along b. Here q is in the reciprocal axes of the conventional cell.", "Branches, with each element's share of their kinetic energy: 18 from 0 to 123 cm⁻¹ (70% Te, 30% Ga); 15 from 134 to 220 cm⁻¹ (65% Ga, 35% Te); 3 from 270 to 290 cm⁻¹ (95% Ga). The widest gap between them spans 50 cm⁻¹. The lowest gap runs from 123 to 134 cm⁻¹, and the frequency of its upper edge is 1.09 times that of its lower edge.", "The mean frequency is 135 cm⁻¹. By element it is 164 for Ga and 106 for Te. At 298 K the root-mean-square displacement along one axis, averaged over all directions, is 0.149 Å for Ga and 0.146 Å for Te. The displacements are rough, since they rest on long waves that slide layers, chains or molecules past one another.", "The zero-point energy is 25.1 meV per atom, and the vibrational free energy, with it, is −45 meV per atom at 298 K, −201 at 600 K and −468 at 1000 K. At 298 K the entropy is 40.5 and the heat capacity at constant volume 23.9 J/(K·mol of atoms), which is 96% of 3R. These leave out anharmonicity, thermal expansion and any part of the electrons or spins.", "Along (ζ, 0, 0), ζ = 0: 0 (×3), 43 (×2), 43, 51, 56, 58, 66, 68, 73, 78, 91, 93, 108, 114, 117, 138, 151, 160, 164, 169, 170, 171, 175, 177, 178, 198, 207, 211, 216, 218, 271, 283, 290; ζ = 1/2*: 4, 17, 23, 33, 38, 49, 56, 56, 57, 65, 67, 72, 75, 89, 92, 108, 111, 117, 143, 151, 158, 163, 169, 169, 170, 177, 179, 179, 204, 207, 211, 214, 217, 271, 284, 288; ζ = 1: 18, 20, 27, 33, 39, 46, 56, 56, 60, 65, 66, 71, 72, 89, 90, 108, 110, 117, 146, 152, 157, 163, 168, 169, 170, 178, 179, 182, 209, 209, 212, 213, 214, 271, 285, 285.", "Along (0, ζ, 0), ζ = 0: as above; ζ = 1/2*: 52, 53, 54, 54, 57, 64, 70, 74, 76, 81, 84, 87, 89, 98, 99, 116, 118, 123, 136, 152, 153, 172, 174, 176, 178, 180, 180, 192, 195, 200, 200, 205, 206, 277, 285, 286; ζ = 1: 18, 20, 27, 33, 39, 46, 56, 56, 60, 65, 66, 71, 72, 89, 90, 108, 110, 117, 146, 152, 157, 163, 168, 169, 170, 178, 179, 182, 209, 209, 212, 213, 214, 271, 285, 285.", "Along (0, 0, ζ), ζ = 0: as above; ζ = 1/4*: 8, 11, 24, 31, 37, 49, 55, 56, 58, 67 (×2), 73, 76, 89, 92, 108, 111, 117, 143, 151, 158, 164, 169, 170, 171, 176, 178, 179, 201, 208, 210, 216, 219, 271, 284, 288; ζ = 1/2: 13, 18, 22, 32, 40, 46, 57, 58, 59, 67, 70, 72, 73, 88, 91, 109, 109, 117, 146, 152, 156, 164, 168, 170, 171, 176, 178, 182, 202, 209, 212, 215, 220, 270, 285, 286."]}, "run_times": {"this_calculation": ["The learned potential PET-MAD, relaxation, and finite-displacement phonons in a supercell (96 atoms, 72 displacements): 31 s on 4 vCPUs (AMD EPYC).", "phonopy, phonon spectrum and thermal properties from given force constants (12 atoms): 2 s on 4 vCPUs (Intel Xeon).", "phonopy, phonon dispersion from given force constants (12 atoms): 2 s on 4 vCPUs (Intel Xeon).", "Together these used 2.3 vCPU-minutes."]}}